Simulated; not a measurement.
{"material": "amorphous Ti₈₅Hf₁₅ oxide", "family": "optical oxide films and glasses", "design": {"base": "Ti", "second": "Hf", "second_percent": 15, "third": null, "third_percent": 0, "fourth": null, "fourth_percent": 0}, "nominal_atomic_percent": {"Hf": 5.0, "O": 66.67, "Ti": 28.33}, "method": "One cell of this glass, which learned potentials quenched from the melt and DFT then relaxed. One cell's values scatter about the glass's. Springs kept the hot anions from pairing. So fast a quench leaves more disorder than a real glass has, and the composition may really crystallise or unmix. VASP then calculated the cells in r²SCAN+rVV10 at one k-point, without spin. A cell counts as relaxed if no force is over 0.15 eV/Å. A learned potential proposes how the ions follow a strain or a field, and directions in which it slides are pinned. That can leave one cell's modulus a fifth too high. The moduli are Voigt's averages, an upper bound. Neighbours are counted within 1.32 times the cation's usual distance to its three nearest anions, and their means are over the cations. The mean bond length averages each kind of bond's median. The formation energy is from the elements' crystals and molecules, whose runs had their own cutoff and k-meshes, with no correction. The electrons' responses are plain r²SCAN's. The spectrum is of independent electrons on a finer mesh, with the empty bands raised by HSE06's shift. Tauc's line is fitted where α is 30,000 to 200,000 per cm, and no gap is given where it ends well below the cells' lowest transitions. The index is at 633 nm, from ε∞ in a finite field, with that spectrum's dispersion.", "check_against_measurements": {"summary": "Against measurements on dense films and bulk glasses of oxides and oxynitrides, this method's mean error, and its root-mean-square error in a change, were: density 1% low and 5% (45 cases); Young's modulus 18% low and 21% (29 cases); index 1% high and 3% (34 cases); dielectric constant κ 3% low and 37% (76 cases); Tauc gap 13% low and 23% (31 cases, and 1 with no value). Over amorphous materials of all sorts, they were 1% high and 2% for 50 bond lengths, and 1% high and 13% for 53 coordination numbers. No formation energy or thermal conductivity was compared.", "properties": {"density": {"bar": "met", "least_change_taken_as_resolved": "12%"}, "Young's modulus": {"bar": "missed, with an error in a change of 21% (23% among films), against a bar of 11% and 64% for predicting no change", "least_change_taken_as_resolved": "26%"}, "refractive index": {"bar": "missed, with an error in a change of 4.1% among films, against a bar of 3.5% and 19% for predicting no change", "least_change_taken_as_resolved": "7%"}, "dielectric constant κ": {"bar": "missed, with an error in a change of 37% (45% among films), against a bar of 15% and 90% for predicting no change", "least_change_taken_as_resolved": "57%"}, "Tauc gap": {"bar": "missed, with an error in a change of 23%, against a bar of 9% and 39% for predicting no change", "least_change_taken_as_resolved": "26%"}, "mean bond length": {"bar": "missed, with an error in a change of 2.7% among films, against a bar of 2% and 22% for predicting no change", "least_change_taken_as_resolved": "4%"}, "mean coordination number": {"bar": "missed, with an error in a change of 13% (15% among films), against a bar of 10% and 69% for predicting no change", "least_change_taken_as_resolved": "17%"}}}, "atoms_in_the_cell": {"Hf": 5, "O": 66, "Ti": 28}, "density_g_per_cm3": 4.877, "youngs_modulus_gpa": 123.873, "mean_coordination": 5.727, "mean_bond_length_angstrom": 1.977, "formation_energy_ev_per_atom": -3.356, "static_dielectric_constant": 31.271, "refractive_index": 2.39, "tauc_gap_ev": 3.978, "bulk_modulus_gpa": 105.532, "shear_modulus_gpa": 47.484, "electronic_dielectric_constant": 5.384, "hse06_gap_between_levels_at_gamma_ev": 3.973, "failures": [], "structure_from_the_learned_potential": {"cubic_cell_side_angstrom": 10.387, "positions_angstrom": {"Hf": [[8.836, 7.878, 2.475], [1.678, 6.96, 2.916], [5.426, 6.237, 7.314], [4.307, 2.614, 7.931], [5.38, 6.405, 3.526]], "O": [[9.07, 5.243, 5.606], [8.576, 10.251, 8.576], [3.601, 6.521, 2.897], [5.305, 8.618, 3.721], [2.005, 8.071, 4.631], [0.283, 1.913, 8.646], [1.882, 4.026, 9.601], [9.99, 4.961, 8.76], [5.745, 4.529, 2.592], [7.199, 6.623, 2.448], [6.074, 9.402, 9.589], [5.119, 8.056, 1.293], [2.52, 3.284, 7.046], [7.768, 3.071, 1.22], [6.479, 1.19, 0.625], [8.249, 1.843, 3.823], [0.698, 9.949, 9.911], [5.155, 4.334, 7.704], [7.83, 3.626, 8.766], [1.65, 5.425, 1.38], [10.045, 6.41, 3.341], [9.887, 0.184, 5.985], [4.599, 9.638, 6.081], [5.984, 1.72, 8.741], [1.151, 5.366, 6.978], [8.923, 5.657, 0.59], [8.984, 7.22, 8.589], [5.423, 1.823, 3.688], [0.243, 7.885, 1.499], [4.357, 4.698, 4.672], [4.528, 7.944, 7.971], [9.252, 0.991, 0.951], [0.525, 3.298, 3.297], [4.003, 5.936, 10.235], [2.483, 8.58, 1.814], [1.829, 1.435, 1.172], [3.212, 3.365, 2.095], [7.999, 9.785, 2.651], [9.923, 3.081, 6.648], [3.668, 0.616, 8.522], [6.955, 3.665, 5.344], [7.473, 5.596, 7.3], [3.032, 0.189, 3.541], [8.229, 8.595, 0.425], [6.565, 4.852, 0.064], [7.776, 1.892, 6.803], [10.119, 9.022, 3.971], [5.914, 6.811, 5.451], [1.124, 6.923, 9.596], [7.176, 8.336, 7.007], [10.025, 7.68, 6.319], [4.93, 1.828, 6.159], [6.473, 6.912, 9.166], [7.198, 10.376, 5.117], [7.981, 7.856, 4.545], [3.516, 6.145, 6.57], [2.887, 2.475, 4.477], [4.493, 3.129, 10.089], [2.222, 0.058, 6.202], [10.304, 3.248, 0.744], [4.298, 0.221, 1.189], [1.666, 8.339, 7.432], [8.717, 4.277, 3.062], [0.134, 1.002, 3.22], [3.222, 8.778, 9.72], [1.624, 5.334, 4.414]], "Ti": [[1.461, 8.497, 0.181], [0.458, 1.323, 0.038], [6.124, 8.899, 5.364], [7.449, 4.852, 1.765], [0.936, 8.976, 5.63], [2.784, 4.82, 5.779], [3.285, 9.259, 7.728], [9.308, 1.156, 7.416], [4.456, 3.362, 3.415], [4.768, 7.593, 10.009], [0.849, 3.7, 7.862], [9.07, 0.112, 4.22], [7.948, 5.518, 9.279], [0.438, 6.8, 7.924], [0.311, 4.937, 0.234], [7.747, 8.613, 8.821], [4.08, 9.295, 2.338], [8.321, 7.032, 6.055], [7.787, 10.303, 0.912], [8.115, 3.853, 6.714], [1.799, 1.851, 2.973], [6.624, 1.872, 5.095], [6.579, 2.953, 10.075], [3.556, 0.77, 5.197], [10.185, 4.847, 4.188], [9.299, 2.56, 2.435], [5.028, 0.439, 9.901], [3.228, 4.386, 0.419]]}}, "structure_relaxed_by_dft": {"cubic_cell_side_angstrom": 10.384, "positions_angstrom": {"Hf": [[8.833, 7.871, 2.475], [1.683, 6.963, 2.917], [5.436, 6.243, 7.307], [4.294, 2.623, 7.936], [5.382, 6.405, 3.522]], "O": [[9.063, 5.245, 5.588], [8.553, 10.256, 8.573], [3.607, 6.516, 2.868], [5.299, 8.6, 3.73], [2.019, 8.062, 4.64], [0.286, 1.916, 8.638], [1.872, 4.037, 9.596], [9.974, 4.959, 8.748], [5.738, 4.528, 2.577], [7.209, 6.61, 2.453], [6.054, 9.393, 9.553], [5.14, 8.077, 1.281], [2.514, 3.281, 7.04], [7.769, 3.064, 1.225], [6.484, 1.177, 0.599], [8.241, 1.837, 3.819], [0.681, 9.946, 9.91], [5.148, 4.338, 7.68], [7.834, 3.619, 8.763], [1.63, 5.421, 1.395], [10.045, 6.414, 3.35], [9.874, 0.177, 6.001], [4.589, 9.637, 6.086], [5.97, 1.73, 8.741], [1.161, 5.368, 6.98], [8.918, 5.651, 0.588], [8.99, 7.233, 8.613], [5.432, 1.829, 3.68], [0.247, 7.896, 1.505], [4.37, 4.709, 4.664], [4.524, 7.93, 7.981], [9.256, 0.988, 0.962], [0.544, 3.295, 3.288], [3.992, 5.941, 10.227], [2.493, 8.572, 1.807], [1.825, 1.439, 1.174], [3.213, 3.367, 2.092], [8.016, 9.783, 2.672], [9.913, 3.089, 6.646], [3.669, 0.614, 8.507], [6.948, 3.673, 5.338], [7.481, 5.6, 7.303], [3.036, 0.192, 3.546], [8.211, 8.601, 0.443], [6.56, 4.846, 0.054], [7.774, 1.893, 6.798], [10.129, 9.019, 3.98], [5.934, 6.806, 5.442], [1.127, 6.9, 9.604], [7.172, 8.302, 7.005], [10.022, 7.665, 6.316], [4.931, 1.837, 6.159], [6.482, 6.912, 9.173], [7.183, 10.376, 5.126], [7.967, 7.893, 4.538], [3.534, 6.179, 6.53], [2.896, 2.472, 4.476], [4.465, 3.141, 10.067], [2.206, 0.048, 6.207], [10.29, 3.241, 0.742], [4.292, 0.221, 1.186], [1.659, 8.33, 7.445], [8.728, 4.281, 3.063], [0.129, 0.995, 3.227], [3.205, 8.774, 9.712], [1.638, 5.333, 4.412]], "Ti": [[1.455, 8.491, 0.18], [0.458, 1.324, 0.035], [6.127, 8.892, 5.373], [7.43, 4.837, 1.769], [0.933, 8.966, 5.628], [2.805, 4.83, 5.778], [3.277, 9.255, 7.727], [9.301, 1.157, 7.426], [4.454, 3.362, 3.415], [4.764, 7.592, 9.996], [0.846, 3.7, 7.857], [9.071, 0.111, 4.234], [7.957, 5.522, 9.277], [0.436, 6.792, 7.932], [0.307, 4.927, 0.237], [7.735, 8.61, 8.828], [4.09, 9.281, 2.336], [8.325, 7.018, 6.025], [7.79, 10.305, 0.94], [8.114, 3.855, 6.708], [1.807, 1.839, 2.978], [6.614, 1.876, 5.106], [6.588, 2.95, 10.062], [3.546, 0.76, 5.209], [10.2, 4.84, 4.181], [9.297, 2.558, 2.444], [5.027, 0.432, 9.902], [3.223, 4.389, 0.428]]}}, "run_times": ["melt and quench on the learned potential PET-MAD-S 1.6 (with VASP's single points, to correct its pressure), 6 runs (99 atoms): 7,131 to 10,180 s each on 4 vCPUs (AMD EPYC).", "r²SCAN+rVV10 relaxation in VASP, 6 runs (99 atoms): 408 to 2,643 s each on 16 vCPUs (AMD EPYC, Intel Xeon).", "r²SCAN response to a field in VASP, 4 runs (99 atoms): 1,397 to 2,254 s each on 16 vCPUs (AMD EPYC).", "r²SCAN+rVV10 force constants in VASP, 4 runs (99 atoms): 884 to 1,398 s each on 16 vCPUs (AMD EPYC, Intel Xeon).", "r²SCAN+rVV10 elastic constants in VASP, 6 runs (99 atoms): 974 to 1,946 s each on 16 vCPUs (AMD EPYC, Intel Xeon).", "HSE06 levels in VASP, 4 runs (99 atoms): 181 to 338 s each on 16 vCPUs (AMD EPYC, Intel Xeon).", "r²SCAN optical spectrum in VASP, 4 runs (99 atoms): 601 to 1,185 s each on 16 vCPUs (AMD EPYC)."]}